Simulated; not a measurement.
{"material": "amorphous Ti₀.₇Hf₀.₃O₂ on InP", "family": "amorphous insulators on silicon, germanium and other cubic channels", "design": {"channel": "InP", "host": "Ti", "guest": "Hf", "share": 0.3, "nitrogen": 0}, "what": "one periodic stack of amorphous Ti₀.₇Hf₀.₃O₂ and InP(001), with two interfaces", "formula": "Hf14In48Ti33O106P40", "method": "A stack is periodic, with two abrupt interfaces on InP(001), and has no native oxide, interlayer, hydrogen or fixed charge. Both of the channel's faces end in In. The insulator has just enough extra anions to take the electrons of the faces' cut bonds. The insulator was melted and quenched between the faces by the learned potential PET-MAD, with every mass set to 25 u, under restraints that keep the channel whole, its back bonds free of anions, the anions apart and the film unpolarised. Then r²SCAN relaxed it for up to about eight steps at one k-point, with the channel's inner planes held, and lined up the two sides by the potentials at their atoms. The insulator's edges are medians over 6 cells of the glass alone, which PET-MAD quenched and r²SCAN relaxed. They are from PBE0 with 1/ε∞ of exact exchange, in one snapshot of PET-MAD's zero-point and 300 K vibrations. The channel's edges are HSE06's at r²SCAN's lattice, with the valence edge raised as spin–orbit coupling raises r²SCAN's. The code is our DFT code, but for the channel's lattice and spin–orbit shift and the glass's ε∞, which are VASP's.", "check_against_measurements": {"summary": "This method failed its check, against internal photoemission from one group on 12 channels and photoemission from seven groups on silicon. Between channels, a change in the insulator's conduction edge over the channel's valence edge was 0.68 eV off (root mean square), where 0.5 was allowed and predicting no change gives 0.70. A change of insulator was 0.69 eV off for electrons, against 0.64, and 0.87 for holes, against 0.92. Without silica, both were about twice as far off as predicting no change. Against internal photoemission, the conduction edges of insulators other than silica lay 0.5 eV too low on silicon, on average, and 0.5 eV too high on germanium. Barriers for holes were 0.7 eV too high on average, and Al₂O₃'s and HfO₂'s on silicon 0.9 to 2.3 eV too high. Nine of the alloy channels weren't compared, SiGe among them. The channel's gap, which the barrier for electrons subtracts, is unchecked, as are the density, the permittivity and the bonds.", "properties": {}}, "caveats": ["The potential feels no long-range field, and it sets where the ions near the interface end up, and so the interface's dipole. Melting eight pairs again in r²SCAN moved their mean barriers by up to 0.7 eV, and the standard errors leave that out.", "A stack has a gap if r²SCAN gives it over 0.3 eV at its one k-point. The others are averaged in, and the mean is unsound if they are the majority.", "By our own rule, a cell is partly crystallised if its cations' strongest Bragg peak is over half a perfect crystal's. Glassy ones have 0.15 to 0.4 of it, and some lie between.", "The hybrid's gaps of these glasses can miss those of real films by about 2 eV either way. Silica's is 9.9 eV against a measured 8.9 (Afanas'ev and Stesmans, 2000)."], "this_stack": {"electron_barrier_ev": 1.364, "hole_barrier_ev": 2.223, "r2scan_gap_at_one_k_point_ev": 1.858}, "mean_of_all_stacks": {"electron_barrier_ev": 1.465, "hole_barrier_ev": 2.123, "percent_with_a_gap": 100.0}, "partly_crystallised": false, "strongest_bragg_peak_of_the_cations": 0.197, "mean_atom_of_the_channel_faces": {"bonds_to_insulator_anions": 2.562, "bonds_to_insulator_cations": 0.5, "bonds_along_the_face": 0.0, "share_with_under_four_bonds": 0.0}, "largest_force_left_ev_angstrom": 0.067, "quench_ps": 13.8, "structure_from_learned_potential": {"lattice_angstrom": [[11.81, 0.0, 0.0], [0.0, 11.81, 0.0], [0.0, 0.0, 31.655]], "sites_fractional": [["In", 0.9814, 0.0157, 0.4766], ["In", 0.2328, 0.235, 0.4613], ["In", 0.0327, 0.5317, 0.4692], ["In", 0.244, 0.7706, 0.4718], ["In", 0.5053, 0.9846, 0.4623], ["In", 0.7655, 0.2572, 0.4687], ["In", 0.5059, 0.5166, 0.4585], ["In", 0.7385, 0.7325, 0.467], ["P", 0.1253, 0.383, 0.4208], ["P", 0.3787, 0.1232, 0.4203], ["P", 0.114, 0.8871, 0.4245], ["P", 0.3686, 0.6425, 0.4199], ["P", 0.6327, 0.3787, 0.4199], ["P", 0.8801, 0.1325, 0.4198], ["P", 0.6355, 0.8703, 0.4176], ["P", 0.8822, 0.6257, 0.4219], ["In", 0.003, 0.2548, 0.3728], ["In", 0.2469, 0.997, 0.3749], ["In", 0.0044, 0.7567, 0.3747], ["In", 0.2563, 0.5063, 0.3737], ["In", 0.5037, 0.2541, 0.3745], ["In", 0.7554, 0.0059, 0.3732], ["In", 0.4998, 0.7519, 0.3723], ["In", 0.7544, 0.5017, 0.3733], ["P", 0.125, 0.125, 0.3264], ["P", 0.375, 0.375, 0.3264], ["P", 0.125, 0.625, 0.3264], ["P", 0.375, 0.875, 0.3264], ["P", 0.625, 0.125, 0.3264], ["P", 0.875, 0.375, 0.3264], ["P", 0.625, 0.625, 0.3264], ["P", 0.875, 0.875, 0.3264], ["In", 0.0, 0.0, 0.2798], ["In", 0.25, 0.25, 0.2798], ["In", 0.0, 0.5, 0.2798], ["In", 0.25, 0.75, 0.2798], ["In", 0.5, 0.0, 0.2798], ["In", 0.75, 0.25, 0.2798], ["In", 0.5, 0.5, 0.2798], ["In", 0.75, 0.75, 0.2798], ["P", 0.125, 0.375, 0.2332], ["P", 0.375, 0.125, 0.2332], ["P", 0.125, 0.875, 0.2332], ["P", 0.375, 0.625, 0.2332], ["P", 0.625, 0.375, 0.2332], ["P", 0.875, 0.125, 0.2332], ["P", 0.625, 0.875, 0.2332], ["P", 0.875, 0.625, 0.2332], ["In", 0.0, 0.25, 0.1865], ["In", 0.25, 0.0, 0.1865], ["In", 0.0, 0.75, 0.1865], ["In", 0.25, 0.5, 0.1865], ["In", 0.5, 0.25, 0.1865], ["In", 0.75, 0.0, 0.1865], ["In", 0.5, 0.75, 0.1865], ["In", 0.75, 0.5, 0.1865], ["P", 0.125, 0.125, 0.1399], ["P", 0.375, 0.375, 0.1399], ["P", 0.125, 0.625, 0.1399], ["P", 0.375, 0.875, 0.1399], ["P", 0.625, 0.125, 0.1399], ["P", 0.875, 0.375, 0.1399], ["P", 0.625, 0.625, 0.1399], ["P", 0.875, 0.875, 0.1399], ["In", 0.9996, 0.0033, 0.093], ["In", 0.2405, 0.256, 0.0895], ["In", 0.0039, 0.4948, 0.0916], ["In", 0.2472, 0.7533, 0.0941], ["In", 0.4901, 0.0095, 0.0942], ["In", 0.7525, 0.2479, 0.0933], ["In", 0.5055, 0.494, 0.0934], ["In", 0.7546, 0.7443, 0.0947], ["P", 0.1108, 0.3729, 0.0388], ["P", 0.3658, 0.1259, 0.0439], ["P", 0.1279, 0.8861, 0.0468], ["P", 0.3692, 0.6163, 0.0522], ["P", 0.6382, 0.3769, 0.0466], ["P", 0.8769, 0.126, 0.0427], ["P", 0.6233, 0.875, 0.055], ["P", 0.8781, 0.6246, 0.0443], ["In", 0.9428, 0.2701, 0.9855], ["In", 0.24, 0.0092, 0.9912], ["In", 0.0202, 0.7418, 0.0043], ["In", 0.2564, 0.4997, 0.9956], ["In", 0.5122, 0.2446, 0.0049], ["In", 0.736, 0.9983, 0.007], ["In", 0.478, 0.7693, 0.0141], ["In", 0.7567, 0.5083, 0.9945], ["O", 0.3395, 0.0296, 0.8719], ["O", 0.3903, 0.3769, 0.9771], ["O", 0.4002, 0.5988, 0.8139], ["O", 0.2135, 0.8607, 0.5353], ["Hf", 0.1433, 0.5789, 0.5628], ["Hf", 0.1218, 0.3935, 0.8022], ["Hf", 0.661, 0.1863, 0.6366], ["Ti", 0.3819, 0.4647, 0.7863], ["O", 0.0602, 0.5721, 0.7082], ["O", 0.1524, 0.655, 0.971], ["O", 0.7018, 0.1996, 0.8709], ["O", 0.5378, 0.2449, 0.9302], ["O", 0.3725, 0.6274, 0.9561], ["O", 0.9736, 0.8289, 0.9511], ["O", 0.496, 0.2745, 0.541], ["Hf", 0.9397, 0.4545, 0.7107], ["O", 0.3133, 0.2866, 0.8958], ["Ti", 0.7122, 0.4962, 0.6348], ["O", 0.8797, 0.1122, 0.5237], ["O", 0.8929, 0.2723, 0.7381], ["O", 0.6847, 0.5339, 0.5782], ["Ti", 0.5176, 0.6116, 0.934], ["O", 0.6753, 0.1298, 0.5784], ["O", 0.5291, 0.4242, 0.8155], ["Ti", 0.8391, 0.4963, 0.5462], ["O", 0.2926, 0.495, 0.5651], ["O", 0.5731, 0.9632, 0.8873], ["O", 0.8472, 0.8407, 0.6711], ["Ti", 0.7106, 0.5919, 0.724], ["O", 0.4939, 0.1429, 0.646], ["O", 0.1246, 0.4572, 0.6125], ["O", 0.1601, 0.6286, 0.5005], ["O", 0.8444, 0.9412, 0.586], ["O", 0.8389, 0.3978, 0.9546], ["Ti", 0.1543, 0.1424, 0.5514], ["O", 0.3439, 0.8561, 0.9857], ["O", 0.609, 0.6212, 0.4964], ["Hf", 0.9103, 0.8364, 0.729], ["O", 0.0054, 0.7514, 0.5707], ["O", 0.2179, 0.5037, 0.7693], ["O", 0.2242, 0.8704, 0.8321], ["O", 0.1581, 0.1532, 0.8712], ["O", 0.9874, 0.0787, 0.6451], ["O", 0.2214, 0.6505, 0.8883], ["Ti", 0.8397, 0.3428, 0.7847], ["Ti", 0.763, 0.7605, 0.8126], ["Ti", 0.3632, 0.3613, 0.5393], ["O", 0.3801, 0.7966, 0.8906], ["O", 0.2981, 0.3404, 0.8094], ["Ti", 0.9646, 0.3276, 0.6127], ["O", 0.8236, 0.6462, 0.5282], ["Ti", 0.0662, 0.8295, 0.808], ["O", 0.4904, 0.195, 0.8343], ["Ti", 0.1148, 0.857, 0.5802], ["O", 0.9047, 0.8665, 0.5007], ["O", 0.7276, 0.9445, 0.9434], ["O", 0.7756, 0.4704, 0.7501], ["Ti", 0.3368, 0.2018, 0.6443], ["O", 0.6015, 0.5378, 0.9697], ["O", 0.561, 0.7632, 0.9552], ["O", 0.9851, 0.3314, 0.6694], ["Ti", 0.9119, 0.0989, 0.5771], ["Ti", 0.1421, 0.0464, 0.6554], ["Hf", 0.6531, 0.1007, 0.9223], ["O", 0.1511, 0.6882, 0.8045], ["Ti", 0.8552, 0.8057, 0.548], ["O", 0.8008, 0.1749, 0.9386], ["O", 0.8179, 0.5462, 0.6786], ["O", 0.0307, 0.2316, 0.5721], ["O", 0.8012, 0.3879, 0.5108], ["O", 0.6096, 0.5685, 0.6739], ["Ti", 0.1591, 0.6453, 0.7437], ["O", 0.6394, 0.142, 0.4841], ["O", 0.3895, 0.8818, 0.5986], ["Ti", 0.9247, 0.7614, 0.9056], ["Hf", 0.1599, 0.9801, 0.8731], ["O", 0.0003, 0.5001, 0.5348], ["O", 0.0696, 0.9909, 0.8063], ["O", 0.787, 0.8012, 0.8683], ["O", 0.2918, 0.0683, 0.5558], ["O", 0.1211, 0.119, 0.4937], ["O", 0.7899, 0.7118, 0.7416], ["Ti", 0.1555, 0.2573, 0.9191], ["O", 0.895, 0.3147, 0.8376], ["O", 0.9819, 0.6178, 0.9044], ["O", 0.483, 0.4838, 0.8962], ["O", 0.3566, 0.3146, 0.6012], ["O", 0.1056, 0.0865, 0.7126], ["O", 0.2783, 0.0981, 0.7882], ["O", 0.605, 0.101, 0.9841], ["O", 0.4398, 0.8377, 0.8114], ["Ti", 0.3778, 0.7171, 0.6097], ["Ti", 0.3583, 0.9375, 0.5444], ["O", 0.7876, 0.7157, 0.9411], ["Ti", 0.6822, 0.8012, 0.9198], ["O", 0.6995, 0.2734, 0.7879], ["O", 0.1784, 0.1626, 0.9606], ["O", 0.2399, 0.2745, 0.5266], ["Ti", 0.6057, 0.5322, 0.8504], ["O", 0.9983, 0.2734, 0.9207], ["O", 0.4942, 0.923, 0.7213], ["O", 0.2226, 0.7087, 0.5937], ["O", 0.0291, 0.846, 0.8677], ["O", 0.296, 0.6789, 0.7245], ["Ti", 0.5765, 0.147, 0.5357], ["O", 0.7562, 0.1221, 0.6799], ["O", 0.1433, 0.9029, 0.6346], ["O", 0.0725, 0.797, 0.7433], ["O", 0.8693, 0.4508, 0.6031], ["O", 0.6947, 0.8111, 0.5261], ["Hf", 0.4573, 0.9507, 0.6596], ["O", 0.3871, 0.4191, 0.4884], ["O", 0.1944, 0.1611, 0.6196], ["O", 0.3126, 0.0477, 0.6691], ["O", 0.1915, 0.9207, 0.9308], ["O", 0.0582, 0.011, 0.5652], ["O", 0.4967, 0.0144, 0.5293], ["Ti", 0.1358, 0.0974, 0.7701], ["O", 0.6679, 0.3554, 0.6424], ["Ti", 0.2742, 0.4321, 0.6276], ["O", 0.3853, 0.8692, 0.4894], ["O", 0.1701, 0.4276, 0.9406], ["O", 0.4353, 0.7677, 0.6611], ["O", 0.9103, 0.8029, 0.797], ["Hf", 0.9132, 0.1318, 0.6995], ["O", 0.0932, 0.2353, 0.785], ["Ti", 0.637, 0.6758, 0.552], ["O", 0.666, 0.8627, 0.7897], ["O", 0.5595, 0.6884, 0.7394], ["Hf", 0.3012, 0.7174, 0.8369], ["Ti", 0.5339, 0.8299, 0.763], ["Hf", 0.8285, 0.3046, 0.8969], ["O", 0.6983, 0.4174, 0.868], ["O", 0.1086, 0.4458, 0.8609], ["O", 0.9, 0.9987, 0.7362], ["Hf", 0.4408, 0.6146, 0.6977], ["O", 0.9809, 0.448, 0.7735], ["O", 0.8484, 0.224, 0.6103], ["Ti", 0.4443, 0.9193, 0.8637], ["Ti", 0.6133, 0.2865, 0.8328], ["Hf", 0.3247, 0.1891, 0.839], ["O", 0.492, 0.6848, 0.5736], ["O", 0.6194, 0.946, 0.6402], ["Ti", 0.7535, 0.8754, 0.6287], ["O", 0.3597, 0.5634, 0.643], ["O", 0.4338, 0.4756, 0.734], ["O", 0.7346, 0.7468, 0.5992], ["O", 0.6965, 0.6196, 0.8146], ["Ti", 0.4323, 0.3533, 0.9232], ["Ti", 0.1165, 0.5405, 0.9046], ["O", 0.599, 0.665, 0.8861], ["O", 0.2867, 0.3252, 0.6726], ["Hf", 0.2674, 0.7598, 0.9416]]}, "structure_after_r2scan": {"lattice_angstrom": [[11.81, 0.0, 0.0], [0.0, 11.81, 0.0], [0.0, 0.0, 31.655]], "sites_fractional": [["In", 0.9801, 0.0064, 0.4752], ["In", 0.2314, 0.23, 0.4611], ["In", 0.03, 0.5251, 0.47], ["In", 0.2428, 0.7625, 0.4718], ["In", 0.5052, 0.9814, 0.4605], ["In", 0.757, 0.2582, 0.4647], ["In", 0.5042, 0.5151, 0.4592], ["In", 0.7431, 0.7357, 0.4667], ["P", 0.124, 0.3793, 0.4211], ["P", 0.378, 0.1206, 0.42], ["P", 0.1136, 0.882, 0.4246], ["P", 0.3674, 0.639, 0.4198], ["P", 0.6278, 0.3797, 0.4183], ["P", 0.8796, 0.1303, 0.4198], ["P", 0.6366, 0.8678, 0.4166], ["P", 0.8825, 0.6223, 0.4224], ["In", 0.0018, 0.2529, 0.3727], ["In", 0.2454, 0.9951, 0.375], ["In", 0.0025, 0.7538, 0.3747], ["In", 0.2542, 0.5032, 0.3739], ["In", 0.501, 0.2516, 0.3738], ["In", 0.7552, 0.0056, 0.373], ["In", 0.4988, 0.7501, 0.3723], ["In", 0.7546, 0.502, 0.3731], ["P", 0.125, 0.125, 0.3264], ["P", 0.375, 0.375, 0.3264], ["P", 0.125, 0.625, 0.3264], ["P", 0.375, 0.875, 0.3264], ["P", 0.625, 0.125, 0.3264], ["P", 0.875, 0.375, 0.3264], ["P", 0.625, 0.625, 0.3264], ["P", 0.875, 0.875, 0.3264], ["In", 0.0, 0.0, 0.2798], ["In", 0.25, 0.25, 0.2798], ["In", 0.0, 0.5, 0.2798], ["In", 0.25, 0.75, 0.2798], ["In", 0.5, 0.0, 0.2798], ["In", 0.75, 0.25, 0.2798], ["In", 0.5, 0.5, 0.2798], ["In", 0.75, 0.75, 0.2798], ["P", 0.125, 0.375, 0.2332], ["P", 0.375, 0.125, 0.2332], ["P", 0.125, 0.875, 0.2332], ["P", 0.375, 0.625, 0.2332], ["P", 0.625, 0.375, 0.2332], ["P", 0.875, 0.125, 0.2332], ["P", 0.625, 0.875, 0.2332], ["P", 0.875, 0.625, 0.2332], ["In", 0.0, 0.25, 0.1865], ["In", 0.25, 0.0, 0.1865], ["In", 0.0, 0.75, 0.1865], ["In", 0.25, 0.5, 0.1865], ["In", 0.5, 0.25, 0.1865], ["In", 0.75, 0.0, 0.1865], ["In", 0.5, 0.75, 0.1865], ["In", 0.75, 0.5, 0.1865], ["P", 0.125, 0.125, 0.1399], ["P", 0.375, 0.375, 0.1399], ["P", 0.125, 0.625, 0.1399], ["P", 0.375, 0.875, 0.1399], ["P", 0.625, 0.125, 0.1399], ["P", 0.875, 0.375, 0.1399], ["P", 0.625, 0.625, 0.1399], ["P", 0.875, 0.875, 0.1399], ["In", 0.0004, 0.0017, 0.0927], ["In", 0.2424, 0.2529, 0.0897], ["In", 0.0039, 0.4951, 0.0919], ["In", 0.2489, 0.7515, 0.0935], ["In", 0.4935, 0.0063, 0.0937], ["In", 0.7549, 0.2449, 0.0933], ["In", 0.5051, 0.4942, 0.0937], ["In", 0.7553, 0.7439, 0.0944], ["P", 0.1147, 0.374, 0.0392], ["P", 0.365, 0.1205, 0.0437], ["P", 0.1264, 0.8816, 0.0459], ["P", 0.3719, 0.6161, 0.0509], ["P", 0.6341, 0.3704, 0.0474], ["P", 0.8811, 0.1273, 0.0419], ["P", 0.6281, 0.8753, 0.0531], ["P", 0.877, 0.6212, 0.0439], ["In", 0.9584, 0.2748, 0.9879], ["In", 0.2404, 0.0016, 0.9911], ["In", 0.0205, 0.7355, 0.0029], ["In", 0.2601, 0.4975, 0.9948], ["In", 0.5103, 0.2386, 0.0044], ["In", 0.7404, 0.0014, 0.0049], ["In", 0.4822, 0.7683, 0.0127], ["In", 0.7552, 0.4951, 0.9972], ["O", 0.3394, 0.0214, 0.8703], ["O", 0.3921, 0.3717, 0.9769], ["O", 0.4007, 0.5912, 0.8132], ["O", 0.2189, 0.8479, 0.5349], ["Hf", 0.1462, 0.5666, 0.5628], ["Hf", 0.1244, 0.3858, 0.8025], ["Hf", 0.6634, 0.1714, 0.6353], ["Ti", 0.3837, 0.4566, 0.7863], ["O", 0.0574, 0.5591, 0.7085], ["O", 0.1526, 0.6489, 0.9697], ["O", 0.7029, 0.1935, 0.8706], ["O", 0.5378, 0.2407, 0.929], ["O", 0.3747, 0.6228, 0.9548], ["O", 0.9778, 0.825, 0.9495], ["O", 0.4976, 0.2622, 0.5396], ["Hf", 0.9383, 0.4401, 0.7111], ["O", 0.3134, 0.2806, 0.8953], ["Ti", 0.7118, 0.4818, 0.6339], ["O", 0.8868, 0.0948, 0.5242], ["O", 0.8951, 0.259, 0.739], ["O", 0.6847, 0.5242, 0.5779], ["Ti", 0.5211, 0.6074, 0.9336], ["O", 0.6763, 0.1168, 0.5772], ["O", 0.5305, 0.4171, 0.8158], ["Ti", 0.838, 0.4874, 0.546], ["O", 0.2946, 0.4846, 0.5642], ["O", 0.5738, 0.9551, 0.8854], ["O", 0.8513, 0.8278, 0.6694], ["Ti", 0.7122, 0.5788, 0.7231], ["O", 0.4957, 0.1302, 0.645], ["O", 0.128, 0.4462, 0.6124], ["O", 0.1597, 0.6194, 0.5008], ["O", 0.8475, 0.93, 0.5859], ["O", 0.8423, 0.3907, 0.9562], ["Ti", 0.1568, 0.1306, 0.5498], ["O", 0.345, 0.8505, 0.9846], ["O", 0.6115, 0.6179, 0.4956], ["Hf", 0.9124, 0.8243, 0.7275], ["O", 0.0065, 0.7461, 0.57], ["O", 0.2183, 0.4953, 0.7691], ["O", 0.2234, 0.862, 0.8316], ["O", 0.1585, 0.1459, 0.8712], ["O", 0.9933, 0.0711, 0.6438], ["O", 0.2217, 0.6434, 0.8873], ["Ti", 0.8434, 0.3312, 0.7861], ["Ti", 0.7649, 0.7517, 0.8114], ["Ti", 0.3655, 0.351, 0.5386], ["O", 0.3804, 0.7901, 0.8893], ["O", 0.2995, 0.333, 0.8096], ["Ti", 0.9639, 0.3143, 0.6119], ["O", 0.8239, 0.6388, 0.5293], ["Ti", 0.0689, 0.8221, 0.8066], ["O", 0.4915, 0.1872, 0.8344], ["Ti", 0.1213, 0.8438, 0.5807], ["O", 0.8989, 0.8535, 0.4983], ["O", 0.7289, 0.9406, 0.9419], ["O", 0.7796, 0.4589, 0.75], ["Ti", 0.3409, 0.1916, 0.6439], ["O", 0.605, 0.5367, 0.9701], ["O", 0.5616, 0.7607, 0.9532], ["O", 0.9808, 0.3162, 0.6691], ["Ti", 0.9177, 0.0844, 0.5774], ["Ti", 0.147, 0.0362, 0.6546], ["Hf", 0.6506, 0.0951, 0.9211], ["O", 0.1532, 0.681, 0.803], ["Ti", 0.8568, 0.7961, 0.5479], ["O", 0.7968, 0.1663, 0.9391], ["O", 0.8181, 0.5303, 0.6778], ["O", 0.0358, 0.2201, 0.5722], ["O", 0.801, 0.3829, 0.509], ["O", 0.6102, 0.5541, 0.6735], ["Ti", 0.1588, 0.6349, 0.7423], ["O", 0.6412, 0.1341, 0.4821], ["O", 0.3887, 0.8739, 0.5984], ["Ti", 0.9249, 0.7561, 0.905], ["Hf", 0.1581, 0.973, 0.8722], ["O", 0.9999, 0.4909, 0.5355], ["O", 0.0735, 0.9831, 0.8041], ["O", 0.7875, 0.7956, 0.8665], ["O", 0.297, 0.0594, 0.5509], ["O", 0.1203, 0.112, 0.4926], ["O", 0.7903, 0.6999, 0.7391], ["Ti", 0.1573, 0.2509, 0.9189], ["O", 0.8955, 0.3038, 0.8389], ["O", 0.982, 0.6123, 0.9039], ["O", 0.4849, 0.4786, 0.8963], ["O", 0.3605, 0.3044, 0.6007], ["O", 0.1086, 0.0825, 0.7114], ["O", 0.2833, 0.092, 0.7873], ["O", 0.6008, 0.0946, 0.9828], ["O", 0.4389, 0.8282, 0.8102], ["Ti", 0.3798, 0.7101, 0.609], ["Ti", 0.3626, 0.9277, 0.5425], ["O", 0.7899, 0.715, 0.9398], ["Ti", 0.6836, 0.7995, 0.9182], ["O", 0.7006, 0.2656, 0.7879], ["O", 0.1809, 0.1572, 0.9606], ["O", 0.2403, 0.2675, 0.5262], ["Ti", 0.6085, 0.5247, 0.8503], ["O", 0.9996, 0.265, 0.9218], ["O", 0.4948, 0.9131, 0.7207], ["O", 0.2226, 0.6977, 0.5938], ["O", 0.0278, 0.8411, 0.8658], ["O", 0.2947, 0.6665, 0.7217], ["Ti", 0.5795, 0.1356, 0.5342], ["O", 0.7633, 0.1122, 0.6781], ["O", 0.1467, 0.8916, 0.6354], ["O", 0.0744, 0.7866, 0.7415], ["O", 0.8681, 0.4377, 0.6025], ["O", 0.6948, 0.8043, 0.5266], ["Hf", 0.4587, 0.9409, 0.6592], ["O", 0.3885, 0.4111, 0.4879], ["O", 0.2034, 0.1464, 0.6174], ["O", 0.315, 0.0386, 0.6697], ["O", 0.1926, 0.9145, 0.9294], ["O", 0.066, 0.9984, 0.5646], ["O", 0.5035, 0.0009, 0.5282], ["Ti", 0.1412, 0.0907, 0.7691], ["O", 0.6668, 0.3409, 0.6402], ["Ti", 0.2781, 0.4215, 0.6269], ["O", 0.3846, 0.8652, 0.4868], ["O", 0.17, 0.4218, 0.9406], ["O", 0.439, 0.7574, 0.6604], ["O", 0.9118, 0.7917, 0.7951], ["Hf", 0.9189, 0.1225, 0.6989], ["O", 0.0972, 0.2269, 0.7854], ["Ti", 0.6393, 0.6679, 0.5511], ["O", 0.6679, 0.8529, 0.7877], ["O", 0.5587, 0.6792, 0.7382], ["Hf", 0.3015, 0.7095, 0.8361], ["Ti", 0.5347, 0.8196, 0.7621], ["Hf", 0.8296, 0.2955, 0.8991], ["O", 0.7, 0.411, 0.8687], ["O", 0.1096, 0.4382, 0.8611], ["O", 0.904, 0.9864, 0.7341], ["Hf", 0.4422, 0.6034, 0.6967], ["O", 0.9818, 0.4355, 0.774], ["O", 0.8495, 0.2107, 0.6078], ["Ti", 0.4446, 0.9117, 0.862], ["Ti", 0.6147, 0.2792, 0.8329], ["Hf", 0.3264, 0.1816, 0.839], ["O", 0.4928, 0.6771, 0.5728], ["O", 0.6215, 0.9383, 0.6404], ["Ti", 0.7549, 0.8655, 0.6284], ["O", 0.3638, 0.5529, 0.6418], ["O", 0.4349, 0.4664, 0.7338], ["O", 0.7362, 0.7376, 0.5989], ["O", 0.699, 0.6103, 0.8137], ["Ti", 0.4321, 0.3488, 0.9228], ["Ti", 0.1166, 0.5349, 0.9047], ["O", 0.601, 0.6586, 0.8851], ["O", 0.289, 0.3156, 0.6718], ["Hf", 0.2685, 0.7538, 0.9406]]}, "definitions": "The barrier for holes is the channel's valence edge less the insulator's, and that for electrons is the insulator's conduction edge less the channel's. By our own rule, the glass's valence edge passes over one filled level for every 20 anions, which in oxides usually puts it 0.2 to 0.7 eV under the highest, and with nitrogen can put it further. Its conduction edge passes over up to as many empty levels that are spread over fewer than ten atoms.", "run_times": ["r²SCAN and HSE06 on the channel's crystal in our DFT code (8 atoms): 28 s on 16 vCPUs (AMD EPYC).", "melt, quench and vibrations of the glass with PET-MAD, 6 runs (102 atoms): 1,561 to 2,541 s each on 4 vCPUs (AMD EPYC).", "r²SCAN relaxation of the glass in our DFT code, 6 runs (102 atoms): 176 to 588 s each on 16 vCPUs (AMD EPYC).", "levels of the glass in our DFT code, once with HSE06 and twice with dielectric-dependent PBE0, 6 runs (102 atoms): 340 to 670 s each on 16 vCPUs (AMD EPYC).", "melt and quench of the insulator on the channel with PET-MAD, 10 runs (241 atoms): 702 to 1,224 s each on 16 vCPUs (AMD EPYC, Intel Xeon).", "r²SCAN relaxation of the stack in our DFT code, 10 runs (241 atoms): 287 to 960 s each on 16 vCPUs (AMD EPYC, Intel Xeon)."]}